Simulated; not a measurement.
{"formula": "TiNb2Mo", "space_group": "Fm-3m", "property": "relaxed structure and formation energy", "method": {"name": "r²SCAN", "program": "dft", "known_error": "On alloys and other crystals with few anions or none in our tests, it missed measured formation enthalpies by 0.05 eV per atom and volumes by 1.5% on average. Its competing phases and elements may have used any of our builds. Put on one zero, their energies agreed within 0.13 meV per atom in nine of ten, but about one magnetic run in fifty ended in another state."}, "notes": ["A learned potential took the relaxation's first steps, and DFT finished it. No distortion of lower symmetry was looked for, except any that an order of spins or orbitals brings, so the crystal may be unstable against one.", "The hull is built from a list of measured and predicted phases of these elements, in the same method. Most of those were relaxed by a learned potential and then loosely by DFT, which in a few left the potential's cell as it was.", "In our tests the cohesive energies of 22 transition metals missed by 0.4 eV per atom on average, and a compound carries its elements' errors in proportion.", "The states at the Fermi level are averaged over about 0.1 eV.", "The formation energy is relative to ω-Ti (lower in r²SCAN than its usual form), bcc Nb and bcc Mo.", "r²SCAN can give a metal moments that are too large, or that the real one lacks, and can choose the wrong order."], "caution": "Some of these results are doubtful; see the notes after them.", "values": {"formation_energy_eV_per_atom": -0.024, "energy_above_hull_meV_per_atom": 51, "cohesive_energy_eV_per_atom": 5.82, "band_gap_eV": 0.0, "states_at_fermi_level_per_eV_per_atom": 1.05, "unenhanced_sommerfeld_coefficient_mJ_per_K2_per_mol_of_atoms": 2.47, "density_g_per_cm3": 8.03, "volume_Å3_per_atom": 17.05, "magnetic_order": "antiferromagnetic", "kind_of_order_is_decided_in_this_method": true, "net_moment_μB_per_formula_unit": 0.0, "dimensions_of_bonding": 3, "is_polar": false, "nearest_neighbours_Å": {"Nb–Mo": 2.81, "Ti–Nb": 2.81}, "neighbours": {"Ti": "8 Nb at 2.81 Å and 6 Mo at 3.24 Å", "Nb": "4 Ti at 2.81 Å, 4 Mo at 2.81 Å and 6 Nb at 3.24 Å", "Mo": "8 Nb at 2.81 Å and 6 Ti at 3.24 Å"}, "lowest_mixture_of_other_formulas": [{"formula": "Nb2Mo", "space_group": "I4/mmm", "share_of_atoms": 0.75, "formation_energy_eV_per_atom": -0.1, "structure_is_from": "Alexandria"}, {"formula": "Ti", "share_of_atoms": 0.25}], "energy_above_that_mixture_meV_per_atom": 51}, "structure": {"cell": {"a": 6.485}, "sites": [["Ti", "4a", 0, 0, 0], ["Nb", "8c", 0.25, 0.25, 0.25], ["Mo", "4b", 0.5, 0.5, 0.5]], "relaxed_in": "r²SCAN", "before_relaxation": {"source": "a calculated one from the Alexandria database", "space_group": "Fm-3m", "cell": {"a": 6.492}, "sites": [["Ti", "4a", 0, 0, 0], ["Nb", "8c", 0.25, 0.25, 0.25], ["Mo", "4b", 0.5, 0.5, 0.5]]}}, "notes_on_the_results": {"notes": ["Another structure of this formula, one from Alexandria in space group Immm, lies 35 meV per atom below the crystal. That structure has a formation energy of −0.059 eV per atom and 17.1 Å³ per atom, and is listed with 4 atoms in its primitive cell. On its own mesh of k-points, that structure's gap is zero in r²SCAN.", "In its magnetic order, a distortion strains the crystal by up to 1.0%, which is averaged out in the structure that is given."]}, "run_times": {"relaxation_and_ground_state": ["The learned potential PET-MAD, first guess at the structure, which DFT may not use (4 atoms): 8 s on 4 vCPUs (AMD EPYC).", "r²SCAN single point, 5 runs: from 4 s (4 atoms, 8×8×8 k-mesh, light settings) to 12 s (8 atoms, 256 k-points, spin-polarised, light settings) on 4 vCPUs (Intel Xeon), summing to 36 s.", "r²SCAN single point (8 atoms, 1,728 k-points, spin-polarised): 22 s on 16 vCPUs (Intel Xeon).", "r²SCAN relaxation, 2 runs (4 atoms, 8×8×8 k-mesh, spin-polarised, 4 steps): 7 to 9 s each on 4 vCPUs (Intel Xeon).", "r²SCAN relaxation, 3 runs (spin-polarised): from 9 s (4 atoms, 3,456 k-points, 4 steps) to 41 s (8 atoms, 256 k-points, 6 steps) on 16 vCPUs (Intel Xeon), summing to 63 s.", "r²SCAN single point, 3 runs (spin-polarised, light settings): from 42 s (8 atoms, 256 k-points) to 5.2 min (16 atoms, 128 k-points) on 4 vCPUs (Intel Xeon), summing to 7.5 min.", "r²SCAN single point with band energies (8 atoms, 1,728 k-points, bands at 180 k-points, spin-polarised): 34 s on 16 vCPUs (Intel Xeon).", "Together these used 66 vCPU-minutes."]}}